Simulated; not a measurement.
{"formula": "V4WMo3", "space_group": "Pmmm", "property": "surface energy and work function", "of": {"face": "(0 1 0)", "terminations": ["V2Mo2, with V2WMo at 2.16 Å beneath it as cut", "V2WMo, with V2Mo2 at 2.16 Å beneath it as cut"]}, "method": {"name": "r²SCAN on a slab", "program": "dft", "known_error": "In our r²SCAN tests, work functions were 0.2 eV too low on average and up to 0.7 (37 faces of 16 crystals), and five elements' mean surface energies within 21% of measurement; compounds' are untested."}, "notes": ["The surface stress is rough: in our test on one face of a metal, it went from 0.8 to 1.9 N/m with the mesh and the thickness.", "The slab's two sides differ, so its energy and stress are their means, and any pair of numbers is in the order of the terminations.", "The slab is bare and stoichiometric. A learned potential (PET-OMat) chose its cut and starting positions, from which r²SCAN relaxed it, with its middle held. A reconstruction may have been missed, and no other thickness was tried.", "The values leave out spin–orbit coupling."], "values": {"mean_surface_energy_J_per_m2": 2.96, "work_function_eV": [4.67, 4.76], "mean_tensile_surface_stress_averaged_over_directions_N_per_m": 4.1, "outer_atoms_move_out_from_slab_middle_A": [{"V": -0.09, "Mo": -0.01}, {"V": -0.09, "W": -0.02, "Mo": 0.0}]}, "structure": {"cell": {"a": 3.062, "b": 4.326, "c": 8.646}, "sites": [["V", "1a", 0, 0, 0], ["V", "1c", 0, 0, 0.5], ["V", "2r", 0, 0.5, 0.2512], ["W", "1f", 0.5, 0.5, 0], ["Mo", "1h", 0.5, 0.5, 0.5], ["Mo", "2s", 0.5, 0, 0.2494]], "relaxed_in": "r²SCAN", "starting_structure": "a calculated one from the Alexandria database", "slab": {"atoms": 24, "thickness_A": 13.0, "surface_cell": {"a": 3.06, "b": 8.65, "gamma": 90.0}}}, "ground_state": {"method": "r²SCAN", "program": "dft", "energy_above_hull_meV_per_atom": 3, "magnetic_order": "none"}, "notes_on_the_results": {"notes": ["The cut breaks 22.7 V–Mo (2.65 Å), 15.1 V–V (3.05 to 3.07 Å), 7.6 Mo–Mo (3.06 Å), 7.6 V–W (2.65 Å) and 7.6 W–Mo (3.05 Å) bonds per nm², for the two new faces together."]}, "run_times": {"this_property": ["The learned potential PET-OMat, first guess at the structure, which DFT may not use (8 atoms): 8 s on 4 vCPUs (AMD EPYC).", "The learned potential PET-OMat, screening and relaxations of candidate slabs, 3 runs (at most 112 atoms): from 19 s (1 face) to 2.3 min (12 faces) on 16 vCPUs (AMD EPYC), summing to 3.3 min.", "r²SCAN relaxation in a fixed cell, 4 runs (cell with vacuum): from 35 s (16 atoms, 108 k-points, 5 steps) to 97 s (24 atoms, 48 k-points, 6 steps) on 16 vCPUs (Intel Xeon), summing to 4.6 min.", "r²SCAN single point, 7 runs: from 23 s (8 atoms, 1,872 k-points) to 69 s (24 atoms, 108 k-points, cell with vacuum) on 16 vCPUs (Intel Xeon), summing to 5.7 min.", "Together these used 3.6 vCPU-hours.", "These runs were for 4 cuts of its faces together."]}}